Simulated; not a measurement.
{"formula": "Cs2WBr2Cl4", "space_group": "I4/mmm", "property": "magnetic ground state among collinear orders", "method": {"name": "r²SCAN+U+rVV10 (U = 3 eV on W)", "program": "dft", "known_error": "On oxides and halides with a U in our tests, it told rightly whether a magnet has a net moment or is an antiferromagnet in 158 of 184, missed measured ordered moments by 0.3 μB on average, and gave an order to 10 of 11 that really have none. Its competing phases and elements may have used any of our builds. Put on one zero, their energies agreed within 0.13 meV per atom in nine of ten, but about one magnetic run in fifty ended in another state."}, "notes": ["The moments are spins alone, and a site's is that within a sphere whose radius is about 0.4 of its atom's shortest bond. That holds only a third to three quarters of a 4d or 5d ion's spin.", "The values with spin–orbit coupling rest on a further run, with no atom moved and the spins started along c. All the others leave it out.", "The magnetic orders were compared without spin–orbit coupling, which is strong on W, and can change which is lowest."], "caution": "Some of these results are doubtful; see the notes after them.", "values": {"magnetic_order": "antiferromagnetic", "kind_of_order_is_decided_in_this_method": true, "net_moment_μB_per_formula_unit": 0.0, "site_moments_μB": {"W": [1.26, -1.26]}, "with_spin_orbit": {"sizes_of_spin_moments_μB": {"W": 1.22}}, "without_it_on_the_same_k_points": {"sizes_of_spin_moments_μB": {"W": 1.26}}, "list_of_orders": [{"order": "the ground state's order (spins opposed in none of the W–W pairs at 7.33 Å and all at 7.36 Å)", "energy_meV_per_magnetic_atom": -4.3}, {"order": "spins opposed in all of the W–W pairs at 7.33 Å and half at 7.36 Å", "energy_meV_per_magnetic_atom": -2.3}, {"order": "spins opposed in half of the W–W pairs at 7.33 Å and half at 7.36 Å", "energy_meV_per_magnetic_atom": -2.3}, {"order": "parallel spins", "energy_meV_per_magnetic_atom": 0}]}, "structure": {"cell": {"a": 7.325, "c": 10.472}, "sites": [["Cs", "4d", 0, 0.5, 0.25], ["W", "2a", 0, 0, 0], ["Br", "4e", 0, 0, 0.2475], ["Cl", "8h", 0.2304, 0.2304, 0]], "relaxed_in": "r²SCAN+U+rVV10 (U = 3 eV on W)", "starting_structure": "a calculated one from the Alexandria database"}, "ground_state": {"method": "r²SCAN+U+rVV10", "program": "dft", "energy_above_hull_meV_per_atom": 0}, "notes_on_the_results": {"notes": ["By their coarse meshes of k-points, the list's energies can be several meV off.", "Spins are parallel out to 7.33 Å, and opposed in all of the W–W pairs at 7.36 Å and in none at 10.36 Å. The spins form alternating (001) layers, 5.2 Å apart. With its spins parallel, the net moment is 2.00 μB per formula unit, which counts the spin outside the spheres too.", "This is the lowest state found from five collinear starts. The list's distances and energies, per W, are from rougher runs with fewer k-points, on the structure relaxed from parallel spins. With the full k-points, and relaxed only where that promised a gain, this state lies 4.3 meV per W below parallel spins. Relaxing this order promised next to no gain, so its structure is the one to which the parallel start relaxed. The list leaves out the state without moments, which lies at +1808.", "The electrons with a U may settle in several states, and this is the lowest that a search found in this cell.", "The gap in r²SCAN+U+rVV10 may be too narrow, but a U on Mo or W can also open a gap in a crystal that is really a metal."]}}